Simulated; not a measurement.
{"formula": "Zr2FeCo", "space_group": "P4/mmm", "property": "plasma frequency and Fermi velocity", "method": {"name": "r²SCAN", "program": "The DFT code and BoltzTraP2 26.3.1", "known_error": "In our tests on 28 metals, its plasma frequencies missed the measured ones by 13% in the median and were mostly too high, most of all in the magnets Fe and FeSn, at 1.7 and 2.6 times the measured."}, "notes": ["BoltzTraP2 interpolated the bands from 288 irreducible k-points. The sums over the Fermi surface are at 300 K, without spin–orbit coupling. The plasma frequency is Drude's, unscreened. All electrons are taken to have one mean free path λ, which isn't calculated. Correlations that make electrons heavier are left out.", "These are the figures of the magnetic order that is given, and can change much with that order.", "The remaining notes are on the crystal's structure and ground state.", "r²SCAN puts the magnetic metals Cr, Fe and Co too low in energy beside many of their compounds, so one that has been made can seem unstable, most of all where that element is among its competing phases.", "r²SCAN can give a metal moments that are too large, or that the real one lacks, and can choose the wrong order."], "values": {"plasma_frequency_eV": 5.06, "rms_fermi_velocity_1e5_m_per_s": 5.63, "resistivity_times_mean_free_path_1e-16_ohm_m2": 11.2, "lowest_plasma_frequency_eV": 5.03, "highest_plasma_frequency_eV": 5.13, "resistivity_times_mean_free_path_along_best_axis_1e-16_ohm_m2": 10.9, "resistivity_times_mean_free_path_along_worst_axis_1e-16_ohm_m2": 11.4, "spin_polarisation_of_current_percent": 45}, "structure": {"cell": {"a": 4.528, "c": 3.201}, "sites": [["Zr", "2e", 0, 0.5, 0.5], ["Fe", "1a", 0, 0, 0], ["Co", "1c", 0.5, 0.5, 0]], "relaxed_in": "r²SCAN", "starting_structure": "a calculated one from the Alexandria database"}, "ground_state": {"method": "r²SCAN", "program": "dft", "energy_above_hull_meV_per_atom": 52, "magnetic_order": "ferromagnetic"}, "notes_on_the_results": {"notes": ["The plasma frequency is 5.03 eV in the ab plane and 5.13 along c, with a root mean square of 5.06.", "The resistivity times λ is 11.4 × 10⁻¹⁶ Ω m² in the ab plane and 10.9 along c, with a harmonic mean of 11.2.", "The mean plasma frequency is 4.30 eV for the majority spin and 2.67 eV for the minority spin, which add in squares. In these sums the two spins have 0.34 and 0.17 states per eV and atom, with root-mean-square velocities of 5.86 and 5.14 × 10⁵ m/s. With one relaxation time, the current's spin polarisation is 45%, in favour of the majority spin."]}, "run_times": {"this_property": ["r²SCAN single point with band energies, 3 runs (4 atoms, 3,456 k-points, spin-polarised): from 7 s (bands at 288 k-points) to 12 s (bands at 117 k-points) on 16 vCPUs, summing to 28 s.", "BoltzTraP2, band interpolation and Boltzmann transport, 2 runs (4 atoms, 10 bands): 9 s (117 irreducible k-points) and 10 s (288 irreducible k-points) on 4 vCPUs (Intel Xeon).", "Together these used 8.7 vCPU-minutes."]}}